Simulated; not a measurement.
{"formula": "PdSe2O5", "space_group": "C2/c", "property": "point defect", "of": {"defect": "Pd vacancy"}, "method": {"name": "r²SCAN+rVV10 supercell at one k-point, searched from several starting structures in PBEsol, corrected for its size, and set against HSE06's band edges", "program": "VASP 6.6.1, with our DFT code for the band edges and the permittivity, and pydefect 0.10.1 for the correction", "known_error": "This sort of defect wasn't checked systematically, but donors' levels deeper than 0.1 eV were 0.4 eV from measured ones on average, and anion vacancies' 0.6 eV; formation energies were 0.5 eV off for Schottky and Frenkel pairs, nearly all in halides, and a like calculation of neutral oxygen vacancies was 0.8 eV off."}, "notes": ["Charges from +2 to −2 were calculated, in a supercell of 80 atoms whose images lie 10.4 Å apart. There, at one mean-value k-point, away from Γ, VASP relaxed 26 defect structures with PBEsol, and then, with r²SCAN+rVV10, the best at each charge that the defect held. A relaxation stops, often at its first step in the second functional, once it is predicted to gain under 4 meV more in the first or 8 meV in the second, and that gain is counted. One that runs out of steps may have up to 50 meV left. The size correction (after Kumagai and Oba) uses a static permittivity of 5.7 to 8.3 by axis.", "At a charge of 0 or above, the vacancy's holes can bond the anions around it in many ways. So further starting structures brought those anions together, or moved one towards the empty site. The most promising new structures, if any, were also relaxed in r²SCAN+rVV10, and count where it finds them clearly lower. A still lower one isn't ruled out.", "Each charge's spin was chosen at a k-point that splits degenerate levels, and in PBEsol unless another came close there, so a higher one may be the true one. Only the nearest neighbours are listed, so longer bonds may be left out. In such a compound of Pd, HSE06's gap may be too wide as well as too narrow, and the levels' depths err with it. The edges' error also passes into the formation energies of charged states, and of those with a shallow or localised carrier.", "The remaining notes are on the crystal's structure and ground state.", "In our tests on compounds of Rh, Ir, Pd, Pt or Au with oxygen or a halogen, the gap in r²SCAN+rVV10 was typically 30 to 50% narrower than HSE06's, which may itself be too wide."], "caution": "Some of these results are doubtful; see the notes after them.", "values": {"host_band_gap_eV": 2.85, "stable_charges": null, "transition_levels": [{"charges": "-1/-2", "above_valence_band_eV": null, "below_conduction_band_eV": null}], "formation_energy_with_fermi_level_at_valence_band_top_eV": {"+2": 2.81, "+1": 3.24, "0": 3.81, "-1": null, "-2": 5.01}, "formation_energy_with_fermi_level_in_mid_gap_eV": 2.15, "growth_for_these_energies": {"chemical_potentials_from_elements_at_0_K_eV": {"Pd": -0.38}, "in_equilibrium_with": ["solid SeO₂ from the Materials Project", "solid PdSe from the Materials Project"]}}, "structure": {"cell": {"a": 12.172, "b": 5.598, "c": 7.065, "beta": 107.59}, "sites": [["Pd", "4a", 0, 0, 0], ["Se", "8f", 0.1397, 0.4115, 0.3208], ["O", "4e", 0, 0.5509, 0.25], ["O", "8f", 0.1296, 0.2299, 0.1266], ["O", "8f", 0.1292, 0.2314, 0.5076]], "relaxed_in": "r²SCAN+rVV10", "starting_structure": "a measured one from the Crystallography Open Database"}, "ground_state": {"method": "r²SCAN+rVV10", "program": "our DFT code", "energy_above_hull_meV_per_atom": 0, "magnetic_order": "none"}, "notes_on_the_results": {"notes": ["Aligned by the mean electrostatic potential, HSE06's valence-band top lies 0.97 eV below r²SCAN+rVV10's, and its conduction-band bottom 0.70 eV above r²SCAN+rVV10's, whose gap is 1.19 eV with the supercell's settings. Unless it is said below, a deep level stays put while those edges move, so its depth changes by that edge's shift.", "The level (−1/−2) isn't settled: at a charge of −1, the search for a trapped hole found only one that has at most a quarter of its orbital on any one atom, and whose depth this method can't give. Such a carrier can still be a small polaron that one atom shares with its neighbours. By r²SCAN or r²SCAN+rVV10, with the self-interaction taken out, most that we examined had over two thirds of their orbital on seven atoms. Whatever that state's energy, the charges 0 and −2 cross 0.60 eV above the valence-band top and 2.25 eV below the conduction-band bottom.", "At a charge of −2, its 4 nearest O (at first 2.02 Å away) move about 0.3 Å outwards. At a charge of 0, one O atom nearby moves 2.2 Å, into the empty site, and then has 1 O at 1.44 Å. At a charge of +1, with one unpaired electron and 92% of the atoms' spin on two O, one O atom nearby moves 1.7 Å, and then has 1 O at 1.29 Å. At a charge of +2, with two unpaired electrons and 97% of the atoms' spin on two O, its 4 nearest O (at first 2.02 Å away) move by up to 0.2 Å outwards and 0.8 Å inwards, and two O have formed a bond of 1.22 Å.", "By these energies the crystal can't form from O₂ at 1000 K and 1 bar (−1.10 eV for O), so the growth that needs the least of that gas is taken, whether or not it is the best.", "The following capture's numbers are only for information, and aren't settled, since it isn't known whether both of its states are stable. At a charge of +1 the defect can capture an electron from the conduction-band bottom, which frees 2.28 eV. The atoms then rearrange, by 20.7 amu^½ Å in mass-weighted distance, and give 1.64 eV to phonons, so the emission peaks at 0.64 eV. Of that relaxation, 0.12 eV is the correction for the cell's size, mostly for the ions' polarisation beyond it. The motion and its forces are only those within the cell. An atom moves by 1.5 Å or more, so that distance is too long if a like site lies nearer. By the forces that set off that motion, the phonons' mean energy is 34 meV, and so the Huang–Rhys factor is 48. That makes the band 0.56 eV wide at half its height in the cold, and 0.73 eV at 300 K. The two states' parabolas cross 0.06 eV up, which is the classical barrier to capture without light. Any error in HSE06's gap passes into these energies.", "These further numbers aren't settled. At a charge of −1 the search for a trapped hole found one that is bound by 0.74 eV, but only 22% of it lies on its leading atom. The distortion that traps the hole costs 0.19 eV, so that its light would peak at 1.92 eV.", "Whether a charge more positive than −1 is stable isn't known, since that turns on an energy that this method can't give.", "These numbers aren't settled, and are only for information. The charges that came out stable are +2, +1, 0 and −2. With the Fermi level at the valence-band top, the formation energy came out at 4.76 eV or less at a charge of −1. A bound isn't a run's energy, but that of the next charge with a weakly bound carrier added. Counted from the valence-band top, the runs put the level (+2/+1) at 0.43 eV, the level (+1/0) at 0.57 eV and the level (0/−2) at 0.60 eV.", "With the Fermi level less than 0.35 eV below the conduction-band bottom its energy is below zero, so it would form until it had pushed the Fermi level back."]}, "run_times": {"this_property": ["Our DFT code, r²SCAN single point, 2 runs (16 atoms): 14 s (48 k-points) and 14 s (200 k-points) on 4 vCPUs.", "Our DFT code, r²SCAN single point with band energies (16 atoms, 48 k-points, bands at 88 k-points): 10 s on 16 vCPUs (AMD EPYC).", "Our DFT code, r²SCAN single point with band energies, 2 runs (16 atoms): 13 s (48 k-points, bands at 26 k-points) and 14 s (108 k-points, bands at 4 k-points) on 4 vCPUs.", "Our DFT code, HSE06 single point with band energies (16 atoms, 75 k-points, bands at 2 k-points): 1.8 min on 16 vCPUs (AMD EPYC).", "Our DFT code, r²SCAN DFPT Γ-point phonons, permittivity and Born charges with their ground state (16 atoms, 120 k-points, further k-points of its own for the field's response): 1.9 min on 16 vCPUs (AMD EPYC).", "pydefect, finite-size charge corrections, 28 runs: 2 to 3 s each on 4 vCPUs, summing to 64 s.", "Its runs, timed or not, include those on the perfect crystal, and any on an element, but not those behind its hull of competing phases."]}}